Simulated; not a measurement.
{"formula": "Ca2AgBiS4", "space_group": "Fmm2", "property": "point defect", "of": {"defect": "V on Ca's site"}, "method": {"name": "r²SCAN supercell at one k-point, searched from several starting structures in PBEsol, corrected for its size, and set against HSE06's band edges", "program": "VASP 6.6.1, with our DFT code for the band edges and the permittivity, and pydefect 0.10.1 for the correction", "known_error": "Twenty-nine levels of Ti to Cu, nearly all in tetrahedral semiconductors, were 0.2 eV from measured ones on average, but both in gaps of over 3.5 eV were 0.8 too high; formation energies were 0.5 eV off for Schottky and Frenkel pairs, nearly all in halides, and a like calculation of neutral oxygen vacancies was 0.8 eV off."}, "notes": ["Charges from +3 to −1 were calculated, in a supercell of 48 atoms whose images lie 10.6 Å apart. There, at one mean-value k-point, away from Γ, VASP relaxed 29 defect structures with PBEsol, and then, with r²SCAN, the best at each charge that the defect held. A relaxation stops, often at its first step in the second functional, once it is predicted to gain under 4 meV more in the first or 8 meV in the second, and that gain is counted. One that runs out of steps may have up to 50 meV left. The size correction (after Kumagai and Oba) uses a static permittivity of 26 to 71 by axis.", "The remaining notes are on the crystal's structure and ground state.", "The ground state's two gaps alone don't show whether spin–orbit coupling has inverted the bands.", "r²SCAN puts Cu's and Ag's filled d levels too high, so such a compound's gap is typically 0.6 to 1.1 eV too narrow, and can close.", "With spin–orbit coupling a gap in r²SCAN is usually too narrow, unless the bands are inverted, so it needn't be nearer the real one than the gap without."], "caution": "Some of these results are doubtful; see the notes after them.", "structure": {"cell": {"a": 8.003, "b": 11.466, "c": 8.03}, "sites": [["Ag", "4a", 0, 0, 0], ["Ca", "8b", 0.25, 0.25, 0.2178], ["Bi", "4a", 0, 0, 0.4846], ["S", "8c", 0, 0.2459, 0.4687], ["S", "8d", 0.2394, 0, 0.7117]], "relaxed_in": "r²SCAN", "starting_structure": "a calculated one from the Alexandria database"}, "values": {"host_band_gap_eV": 1.31, "stable_charges": [2, 1, 0], "transition_levels": [{"charges": "+2/+1", "above_valence_band_eV": 0.12, "below_conduction_band_eV": 1.19}, {"charges": "+1/0", "above_valence_band_eV": 0.51, "below_conduction_band_eV": 0.8}], "formation_energy_with_fermi_level_at_valence_band_top_eV": {"+3": 0.61, "+2": 0.31, "+1": 0.42, "0": 0.93, "-1": 2.79}, "formation_energy_with_fermi_level_in_mid_gap_eV": 0.93, "growth_for_these_energies": {"favours_the_defect": "most", "chemical_potentials_from_elements_at_0_K_eV": {"V": -2.52, "Ca": -4.53}, "in_equilibrium_with": ["the phases into which the crystal would decompose, in its place", "elemental Ag", "solid CaS from the Materials Project", "solid AgBiS₂ from our own calculations", "solid V₃S₄ from the Materials Project", "solid AgBi₃S₅ from the Materials Project"]}, "unpaired_electrons": {"+2": 1, "+1": 2, "0": 3}, "capture_of_a_carrier": {"charge_before": 1, "captures": "electron", "zero_phonon_line_eV": 0.8, "relaxation_energy_eV": 0.37, "mean_phonon_energy_meV": 28, "huang_rhys_factor": 13.2, "classical_barrier_to_nonradiative_capture_eV": 0.13, "emission_peak_if_radiative_eV": 0.43, "emission_width_at_300_K_eV": 0.34}}, "ground_state": {"method": "r²SCAN", "program": "our DFT code", "energy_above_hull_meV_per_atom": 13, "magnetic_order": "none"}, "notes_on_the_results": {"notes": ["Aligned by the mean electrostatic potential, HSE06's valence-band top lies 0.35 eV below r²SCAN's, and its conduction-band bottom 0.05 eV above r²SCAN's, whose gap is 0.91 eV with the supercell's settings. These values leave out spin–orbit coupling, which narrows the ground state's gap by 0.68 eV. Unless it is said below, a deep level stays put while those edges move, so its depth changes by that edge's shift.", "At a charge of +2, with one unpaired electron and 67% of the atoms' spin on one V, it has 6 S at 2.44 to 2.66 Å, where Ca had 6 S at 2.83 to 2.87 Å. At a charge of +1, with two unpaired electrons and 85% of the atoms' spin on one V, it has 6 S at 2.46 to 2.69 Å, where Ca had 6 S at 2.83 to 2.87 Å. At a charge of 0, with three unpaired electrons and 95% of the atoms' spin on one V, it has 6 S at 2.64 to 2.72 Å, where Ca had 6 S at 2.83 to 2.87 Å.", "These energies put the crystal 13 meV per atom above its competing phases of other formulas, which is within the functional's error, so it is taken as level with them, which narrows the chemical potentials' range or fixes them.", "At a charge of +1 the defect can capture an electron from the conduction-band bottom, which frees 0.80 eV. The atoms then move, by 2.6 amu^½ Å in mass-weighted distance, and give 0.37 eV to phonons, so the emission peaks at 0.43 eV. Of that relaxation, 0.16 eV is the correction for the cell's size, mostly for the ions' polarisation beyond it. The motion and its forces are only those within the cell. By the forces that set off that motion, the phonons' mean energy is 28 meV, and so the Huang–Rhys factor is 13. That makes the band 0.24 eV wide at half its height in the cold, and 0.34 eV at 300 K. The two states' parabolas cross 0.13 eV up, which is the classical barrier to capture without light. Any error in HSE06's gap passes into these energies. Stiff modes rule the phonons' mean energy, so the Huang–Rhys factor is a lower bound. This isn't the light of a transition within V's own d or f shells, which wasn't calculated. In our tests in GaN, this method's emission peaks were 0.15 to 0.9 eV too low.", "Where V has a partly filled d or f shell, its levels are less sure, since r²SCAN misplaces such a shell. That near the valence-band top, and at so high a charge, (+2/+1) may not lie in the gap at all, given the error of the correction for the cell's size.", "At a charge of +3 and −1, where it isn't stable, the last carriers may be the band's own, which only so small a cell holds near the defect. The level (+2/+1) lies inside r²SCAN's own valence band, and would leave the gap if it moved with that edge to HSE06's. Only the nearest neighbours are listed, so longer bonds may be left out."]}, "run_times": {"this_property": ["Our DFT code, r²SCAN single point (8 atoms, 4×4×4 k-mesh): 14 s on 4 vCPUs (AMD EPYC).", "Our DFT code, HSE06 single point with band energies (8 atoms, 75 k-points, bands at 7 k-points): 79 s on 16 vCPUs (AMD EPYC).", "Our DFT code, HSE06 single point (8 atoms, 75 k-points): 37 s on 16 vCPUs (AMD EPYC).", "Our DFT code, r²SCAN single point with band energies (8 atoms, 5×5×5 k-mesh, bands at 4 k-points): 10 s on 4 vCPUs (AMD EPYC).", "Our DFT code, r²SCAN DFPT Γ-point phonons, permittivity and Born charges with their ground state (8 atoms, 128 k-points, 9×9×9 k-mesh for the density and further k-points of its own for the field's response): 2.1 min on 16 vCPUs (AMD EPYC).", "Our DFT code, r²SCAN DFPT Γ-point phonons with their ground state (8 atoms, 432 k-points): 50 s on 16 vCPUs (AMD EPYC).", "pydefect, finite-size charge corrections, 33 runs: 2 to 5 s each on 4 vCPUs, summing to 90 s.", "Its runs, timed or not, include those on the perfect crystal, and any on an element, but not those behind its hull of competing phases."]}}